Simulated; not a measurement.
{"formula": "Tl2In2SnI6", "space_group": "C2/m", "property": "Mössbauer parameters", "of": {"nucleus": "119Sn"}, "method": {"name": "r²SCAN+rVV10", "program": "dft", "known_error": "In our tests its isomer shifts missed 27 measured ones by 0.12 mm/s on average, and its splittings were typically a quarter off, and too large for tin(II)."}, "notes": ["The parameters are for atoms at rest. Velocities are for the γ ray of 23.87 keV. The splitting has the sign of eQVzz, for the excited level's tabulated quadrupole moment Q of −132 mb (Stone, IAEA, INDC(NDS)-0833, 2021).", "The isomer shift is against CaSnO₃ or SnO₂, from the density at the nucleus by a straight line that is fitted to the measured shifts of 27 sites. How well it ranks similar crystals hasn't been tested.", "Spin–orbit coupling is left out, which can move the gradients at and beside Tl, In, Sn and I. In our tests it moved some heavy elements' by next to nothing, and Bi's in Bi₂Se₃ by over half.", "The remaining notes are on the crystal's structure and ground state.", "Without spin–orbit coupling, the gap in r²SCAN+rVV10 of a halide of Tl or Pb is typically about 10% too narrow.", "With spin–orbit coupling a gap in r²SCAN+rVV10 is usually too narrow, so it needn't be nearer the real one than the gap without."], "values": {"sites": {"Sn": {"isomer_shift_mm_per_s": 4.02, "quadrupole_splitting_mm_per_s": -0.09, "Vzz_1e21_V_per_m2": 1.04, "asymmetry": 0.49, "Vzz_axis": "towards a neighbouring I"}}}, "structure": {"cell": {"a": 8.284, "b": 14.467, "c": 8.276, "beta": 111.15}, "sites": [["Tl", "4g", 0, 0.1729, 0], ["In", "4h", 0, 0.3283, 0.5], ["Sn", "2c", 0, 0, 0.5], ["I", "4i", 0.2347, 0, 0.264], ["I", "8j", 0.2499, 0.1495, 0.7486]], "relaxed_in": "r²SCAN+rVV10", "starting_structure": "a calculated one from the Alexandria database"}, "ground_state": {"method": "r²SCAN+rVV10", "program": "dft", "energy_above_hull_meV_per_atom": 53, "magnetic_order": "none"}, "notes_on_the_results": {"notes": ["By Löwdin's projections, Sn's valence shell holds 1.97 s and 1.64 p electrons, of which the p orbital along the axis of Vzz holds 0.54 electrons, and the two across it 0.55 each on average. These counts move charge from anions to cations, so they compare only between sites with like neighbours, and to about 0.03 electron. In our tests an imbalance of under 0.2 electron followed the gradient poorly. In a few test crystals an s electron was worth about +3.6 mm/s of shift, and a p electron −0.4."]}, "run_times": {"this_property": ["r²SCAN+rVV10 single point with electric field gradients (11 atoms, 100 k-points): 18 s on 16 vCPUs (Intel Xeon).", "r²SCAN+rVV10 single point (11 atoms, 100 k-points): 25 s on 16 vCPUs (Intel Xeon).", "Together these used 11 vCPU-minutes."]}}